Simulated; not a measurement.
{"formula": "CaNi4Sn2", "space_group": "I4/mcm", "property": "vacancy", "of": {"defect": "Ni vacancy", "charge": 0}, "method": {"name": "r²SCAN supercell, relaxed in a fixed cell", "program": "dft", "known_error": "In 25 pure metals the vacancy's energy was 0.3 eV from the measured one on average and up to 1.1 eV off; no alloy or metallic compound was checked, and of magnetic compounds only two oxides, whose O vacancies were 0.3 and 0.9 eV too high."}, "notes": ["It is in a supercell of 56 atoms that repeats every 10.8 Å.", "In the compound the chemical potential of Ni is at most its element's, and wherever it is lower, the vacancy costs less by as much.", "The values leave out spin–orbit coupling."], "structure": {"cell": {"a": 7.652, "c": 7.774}, "sites": [["Ca", "4a", 0, 0, 0.25], ["Ni", "16l", 0.1388, 0.6388, 0.1645], ["Sn", "8h", 0.341, 0.841, 0]], "relaxed_in": "r²SCAN", "starting_structure": "a calculated one from the Materials Project"}, "values": {"formation_energy_with_its_atom_put_in_its_element_eV": 0.49, "the_same_with_no_atom_moved_eV": 0.63, "element_as": "ferromagnetic fcc Ni (space group Fm-3m)", "change_of_net_moment_muB": 0.0}, "ground_state": {"method": "r²SCAN", "program": "dft", "energy_above_hull_meV_per_atom": 0, "magnetic_order": "none"}, "notes_on_the_results": {"notes": ["Relaxing moves the nearest atoms: 5 Ni by between 0.08 Å inwards and 0.16 Å outwards; 4 Sn by 0.01 to 0.13 Å inwards.", "A learned potential (PET-OMat) gave DFT its first guess, and found no other low minimum by pushing the atoms around this vacancy."]}, "run_times": {"this_property": ["The learned potential PET-OMat, relaxations of a supercell with a vacancy (55 atoms, 1 defect position): 31 s on 16 vCPUs (AMD EPYC).", "r²SCAN relaxation in a fixed cell, 2 runs (16 k-points, 5 steps): 50 s (56 atoms) and 91 s (55 atoms) on 16 vCPUs (Intel Xeon).", "r²SCAN single point, 6 runs: from 32 s (55 atoms, 16 k-points) to 6.0 min (56 atoms, 200 k-points) on 16 vCPUs, summing to 17 min.", "r²SCAN single point (14 atoms, 4×4×4 k-mesh): 13 s on 4 vCPUs (Intel Xeon).", "Together these used 5.3 vCPU-hours.", "Its runs, timed or not, include those on the perfect crystal, but not any shared ones behind its element's energy."]}}